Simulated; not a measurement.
{"formula": "Ca3Y2UN6", "space_group": "C2/m", "property": "effective masses", "method": {"name": "r²SCAN without spin–orbit coupling or phonons, as the bare bands' conductivity masses, averaged over each edge's carriers at 300 K", "program": "The DFT code and BoltzTraP2 26.3.1"}, "notes": ["A carrier's mass is the harmonic mean over directions.", "The distance to the next band is the least at one k-point, among the states within 0.1 eV of the edge.", "In reality an actinide's 5f bands are much changed by spin–orbit coupling and by correlation, which are left out, so the figures for any edge that is made of them are only a rough guide.", "Coordinates of k are in the reciprocal axes of the conventional cell.", "The remaining notes are on the crystal's structure and ground state.", "In our tests against measurement, r²SCAN bound U₂N₃ too strongly, by 0.12 to 0.15 eV per atom, though it had UN's formation energy right.", "The gap in r²SCAN is typically 20 to 30% too narrow, by our tests.", "With spin–orbit coupling a gap in r²SCAN is usually too narrow, so it needn't be nearer the real one than the gap without."], "caution": "Some of these results are doubtful; see the notes after them.", "structure": {"cell": {"a": 6.002, "b": 10.398, "c": 6.023, "beta": 109.46}, "sites": [["Ca", "2a", 0, 0, 0], ["Ca", "4g", 0, 0.3332, 0], ["Y", "4h", 0, 0.1667, 0.5], ["U", "2d", 0, 0.5, 0.5], ["N", "4i", 0.2646, 0, 0.7155], ["N", "8j", 0.2284, 0.3451, 0.721]], "relaxed_in": "r²SCAN", "starting_structure": "a calculated one from the Alexandria database"}, "values": {"electron_mass_mₑ": 4.2, "electron_masses_by_direction_mₑ": {"normal to the ab plane": 3.3, "along b": 3.7, "along a": 7.1}, "electron_density_of_states_mass_mₑ": 6.4, "effective_density_of_conduction_states_at_300_K_per_cm3": 4e+20, "conduction_bottom_at": "near k = (0.69, 0, −0.37)", "distance_to_the_next_conduction_band_eV": 0.33, "hole_mass_mₑ": 4.6, "hole_masses_by_direction_mₑ": {"at 6° from c": 3.6, "at 6° from the normal to the bc plane": 4.5, "along b": 6.2}, "hole_density_of_states_mass_mₑ": 8.1, "effective_density_of_valence_states_at_300_K_per_cm3": 5.8e+20, "valence_top_at": "near k = (0.33, 0, −0.4)", "distance_to_the_next_valence_band_eV": 0.0}, "ground_state": {"method": "r²SCAN", "program": "dft", "energy_above_hull_meV_per_atom": 0, "magnetic_order": "none"}, "notes_on_the_results": {"notes": ["HSE06 puts the conduction bottom at zone-boundary point k = (0, 1, 0), so the electrons' masses may differ from these."], "on_the_method": {"known_error": "We have no test on bands as narrow as its electrons' and holes', whose masses depend strongly on the functional, and whose real carriers often hop as small polarons."}}, "run_times": {"this_property": ["r²SCAN single point with band energies, 5 runs (12 atoms, 60 k-points): from 7 s (bands at 94 k-points) to 23 s (bands at 320 k-points) on 16 vCPUs, summing to 68 s.", "r²SCAN single point with band energies (12 atoms, 60 k-points, bands at 2 k-points): 9 s on 4 vCPUs (Intel Xeon).", "BoltzTraP2, band interpolation and Boltzmann transport (12 atoms, 8 bands, 615 irreducible k-points): 12 s on 4 vCPUs (AMD EPYC).", "Together these used 20 vCPU-minutes."]}}